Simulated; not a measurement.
{"formula": "Ba2SnSbAs", "space_group": "P2_1/m", "property": "refractive index and optical absorption", "method": {"name": "r²SCAN+rVV10 by independent particles, moved to HSE06's gap, without excitons, local fields, phonons or spin–orbit coupling", "program": "dft", "known_error": "In our tests on 54 crystals with direct gaps over 1.2 eV, it missed the refractive index measured below the gap by 3% on average, while Abbe numbers were about a quarter too high, and absorption near the edge was often only half the measured."}, "notes": ["If p, d or f levels of Sb form a band edge, spin–orbit coupling mixes them, which can brighten a weak or forbidden transition, though not one that parity forbids, and can shrink the spread between polarisations.", "Coordinates of k are in the reciprocal axes of the conventional cell."], "caution": "Some of these results are doubtful; see the notes after them.", "values": {"refractive_index_at_long_wavelengths": 3.18, "electronic_permittivity": 10.1, "refractive_index_at_589_nm": 3.84, "refractive_index_at_589_nm_by_polarisation": {"at 47° from a": 3.63, "along b": 3.9, "at 30° from c": 4.0}, "birefringence_at_long_wavelengths": 0.518, "birefringence_at_589_nm": 0.371, "abbe_number": null, "onset_of_direct_absorption_at_1_per_μm_eV": 1.32, "onset_above_band_gap_eV": 1.01, "onset_of_direct_absorption_at_10_per_μm_eV": 1.79, "direct_absorption_at_589_nm_per_μm": 16, "efficiency_of_an_ideal_solar_cell_0.5_μm_thick_by_direct_absorption_percent": 2.8}, "structure": {"cell": {"a": 7.517, "b": 4.628, "c": 11.567, "beta": 107.7}, "sites": [["Ba", "2e", 0.1732, 0.25, 0.3837], ["Ba", "2e", 0.7651, 0.25, 0.0085], ["Sn", "2e", 0.315, 0.25, 0.7782], ["Sb", "2e", 0.6734, 0.25, 0.3732], ["As", "2e", 0.9818, 0.25, 0.8183]], "relaxed_in": "r²SCAN+rVV10", "starting_structure": "a calculated one from the Alexandria database"}, "ground_state": {"method": "r²SCAN+rVV10", "program": "dft", "energy_above_hull_meV_per_atom": 58, "magnetic_order": "none"}, "notes_on_the_results": {"notes": ["Every transition is moved up by 0.22 eV, which makes the least direct gap 0.80 eV, as in HSE06. The band gap in HSE06 is 0.30 eV, and without phonons nothing is absorbed between the two.", "The transition across r²SCAN+rVV10's least direct gap, at the zone-boundary point k = (0.5, 0, 0), is forbidden or nearly so: its Kane energy 2|p|²/m is under 0.01 eV. The first transition at that point whose mean Kane energy is 1 eV or more lies 1.13 eV higher.", "Direct absorption that is under 1 per μm, but can still matter in a thick piece, begins at the least direct gap of 0.80 eV.", "Some polarisation reaches 1 per μm at 0.92 eV, and at 1.51 eV all of them do, a spread of 0.59 eV. The first polarisation lies along b and the last nearly perpendicular to the bc plane, 90° apart. In between, the strongest absorption falls back to 1.0 per μm, at 1.26 eV.", "Up to 8 eV, the mean ε₂, smoothed by 0.1 eV, has a peak of 16 at 2.8 eV.", "Light of 589 nm lies above the direct gap, so the index there is the real part of a complex one, which we haven't tested and which can change fast with the wavelength. The mean index rises by 0.2718 from 656 to 486 nm, for an Abbe number of 10.5, which doesn't count, since the crystal absorbs at or near those wavelengths.", "Sunlight (AM1.5G) offers 68.9 mA/cm² above the band gap of 0.30 eV, of which a film 500 nm thick on a mirror, with no reflection at its front, absorbs 42.5 by direct transitions. With only the radiative loss of a perfect absorber with that gap, a film's efficiency would be 2.8%. With so indirect a gap a real film also absorbs with a phonon's help, as silicon does, and could be far more efficient.", "The onsets share the error of HSE06's gap. In our tests on 27 semiconductors to which it gave under 1 eV, HSE06 missed the measured gap by 0.2 eV on average.", "The remaining notes are on the crystal's structure and ground state.", "In r²SCAN+rVV10, a gap as narrow as this crystal's is often half the real one, or less."]}, "run_times": {"this_property": ["HSE06 single point with band energies, 2 runs (10 atoms, 36 k-points): 32 s (bands at 2 k-points) and 36 s (bands at 5 k-points) on 16 vCPUs (AMD EPYC).", "r²SCAN+rVV10 single point with independent-particle optics (10 atoms, 96 k-points, 85 empty bands, k·p interpolation between the k-points): 29 min on 4 vCPUs (AMD EPYC).", "r²SCAN+rVV10 single point with independent-particle optics (10 atoms, 96 k-points, 1 k-point for the optics, 38 empty bands): 19 s on 16 vCPUs (AMD EPYC).", "Together these used 2.3 vCPU-hours."]}}